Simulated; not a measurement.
{"formula": "Cs3Sc2ThTe6", "space_group": "C2/m", "property": "Bader charges", "method": {"name": "r²SCAN+rVV10, with Bader's analysis of the density", "program": "our DFT code", "known_error": "In our tests on over 100 crystals, our DFT code's and VASP's mean charges of an element differed by 0.01 e in the median, and by about 0.3 e at most, in perchlorates, where our DFT code's match a calculation with all the electrons."}, "notes": ["A Bader charge is not an oxidation state: in a salt it's usually smaller, and in an alloy it also counts how the atoms share the space.", "Our own script averages the atoms' charges, and gives any maximum of the density on a bond between two like atoms of a non-metal or metalloid to those atoms.", "Electrons between the atoms, as in an electride, count as an atom's unless the density has a maximum there.", "The values leave out spin–orbit coupling."], "structure": {"cell": {"a": 7.599, "b": 13.159, "c": 9.246, "beta": 105.94}, "sites": [["Cs", "2a", 0, 0, 0], ["Cs", "4g", 0, 0.3386, 0], ["Sc", "4h", 0, 0.1673, 0.5], ["Th", "2d", 0, 0.5, 0.5], ["Te", "4i", 0.2136, 0, 0.6871], ["Te", "8j", 0.2376, 0.3258, 0.6896]], "relaxed_in": "r²SCAN+rVV10", "starting_structure": "a calculated one from the Alexandria database"}, "values": {"mean_charges_e": {"Cs": 0.73, "Sc": 1.67, "Th": 2.0, "Te": -1.26}, "mean_basin_volumes_Å3": {"Cs": 38.9, "Sc": 12.6, "Th": 24.5, "Te": 46.3}}, "ground_state": {"method": "r²SCAN+rVV10", "program": "our DFT code", "energy_above_hull_meV_per_atom": 9, "magnetic_order": "none"}, "notes_on_the_results": {"notes": ["The remaining notes are on the crystal's structure and ground state.", "The ground state's Fermi level lies about 0.3 eV above a gap of about 1.4 eV, with 1 electron between them for every 12 atoms."]}, "run_times": {"this_property": ["Our DFT code, r²SCAN+rVV10 single point with Bader charges (12 atoms, 192 k-points): 43 s on 16 vCPUs (Intel Xeon)."]}}